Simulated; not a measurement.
{"formula": "CrSb", "space_group": "P6_3/mmc", "property": "optical response and colour of a metal", "method": {"name": "r²SCAN", "program": "dft", "known_error": "In our tests on 21 metals, its reflectance near 633 nm missed the measured one by 4 percentage points in the median, but by 19 to 28 in copper, TiN and AuAl₂, and in an earlier test by 38 in VN."}, "notes": ["The spectrum is that of independent particles, without local fields or spin–orbit coupling. The free electrons' damping isn't calculated, but taken as 0.1 eV. The transitions between bands are smeared by 0.1 eV, and their lifetimes, which would smooth peaks and dips, are left out.", "A reflectance is a flat surface's at normal incidence, and the colour is that of its mirror reflection in daylight. They and ε are means over polarisations. The film is free-standing and has that mean ε, and the sunlight is AM1.5G. The sphere is far smaller than the wavelength, and a value for a range is a mean over photon energy. The dip is the lowest clear local minimum from 390 to 750 nm, and its place is only rough.", "These are the figures of the magnetic order that is given, and can change much with that order. The plasma energy and colour can be far off if the moments are false.", "The lowest plasmon is taken as the first energy at which ε₁ rises through zero with an ε₂ under 2, or under 5 if that zero is sharp. The strongest peak of energy loss can lie far higher. Over 8 eV ε₁ often grazes zero, so the plasmon can be many eV wide, and another zero could have counted. Its energy hasn't been tested against measurement.", "The remaining notes are on the crystal's structure and ground state.", "r²SCAN can give a metal moments that are too large, or that the real one lacks, and can choose the wrong order.", "r²SCAN's large moments on Cr made several metals' volumes over 5% too large in our tests."], "values": {"unscreened_plasma_energy_of_free_electrons_eV": 2.98, "least_unscreened_plasma_energy_over_polarisations_eV": 2.91, "polarisation_of_plasmon_and_onset": "none, as they are those of the mean ε", "lowest_plasmon_eV": 17.01, "interband_onset_eV": null, "reflectance_percent": {"450 nm": 48, "550 nm": 51, "633 nm": 48, "650 nm": 48}, "permittivity_at_633_nm": {"ε1": 10, "ε2": 19}, "dip_in_reflectance": {"wavelength_nm": 440, "reflectance_percent": 47}, "interband_ε2": {"0.5 eV": 41, "0.75 eV": 28, "1 eV": 18, "1.25 eV": 13, "1.5 eV": 16, "2 eV": 19, "3 eV": 17, "5 eV": 9.6}, "colour_CIELAB": {"L*": 76, "a*": -2, "b*": 2, "C*": 3}, "sunlight_absorbed_by_an_opaque_piece_percent": 50, "daylight_through_a_10_nm_film_percent": 22, "width_of_hyperbolic_range_eV": 0.0, "absorption_of_a_small_sphere_in_water_um2_per_um3": {"400 to 700 nm": 12, "700 to 1350 nm": 5.6}, "mean_interband_ε2_from_800_to_2500_nm": 21}, "structure": {"cell": {"a": 4.173, "c": 5.531}, "sites": [["Cr", "2a", 0, 0, 0], ["Sb", "2c", "1/3", "2/3", 0.25]], "relaxed_in": "r²SCAN", "starting_structure": "a calculated one from the Open Quantum Materials Database"}, "ground_state": {"method": "r²SCAN", "program": "dft", "energy_above_hull_meV_per_atom": 0, "magnetic_order": "antiferromagnetic"}, "notes_on_the_results": {"notes": ["The free electrons' plasma energy is 2.98 eV (2.9 across c and 3.1 along c). The mean ε₁ first rises through zero at 0.97 eV, but with an ε₂ of 20 that is too damped to count as a plasmon. The lowest zero that is sharp, or has little loss, is the plasmon at 17.01 eV.", "Up to 8 eV, the mean ε₂ of the transitions between bands has a local peak of 22 at 2.2 eV. It is already over 1 at 0.3 eV, the lowest energy that is looked at, so no onset is given. A clear window, in which it stays under 1 just above the plasmon, is looked for only where the plasmon lies under 5 eV.", "Between 0.5 and 5 eV, a small sphere of it in water absorbs with its most prominent peak at 1.17 eV, where its cross-section for each volume is 6.4 μm² per μm³ and ε is 2.0 + 15i for the polarisation that absorbs most. By 5 eV that cross-section has risen further, to 57. The sphere's plasmon needs ε₁ near −3.5 and a small ε₂.", "From 3.47 eV to 3.83 eV, ε₁ is negative for one polarisation and positive for another, and that is the widest of several such stretches. But to count as hyperbolic it has to be larger in size than ε₂ in both, and no such range is 0.05 eV wide. Within that stretch it comes nearest at 3.64 eV, where ε is 1.1 + 12i across c and −2.5 + 13i along c.", "The remaining notes are on the crystal's structure and ground state.", "The crystal's relaxation began in space group Pnma with 8 atoms in the primitive cell, and ended within 0.03 Å of the higher symmetry of space group P6_3/mmc."]}, "run_times": {"this_property": ["r²SCAN single point with independent-particle optics (4 atoms, 2,592 k-points, 648-point k-mesh for the optics, 65 bands, k·p interpolation between the k-points, spin-polarised): 88 s on 16 vCPUs (Intel Xeon)."]}}